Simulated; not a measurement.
{"material": "VNi₂Ga on AlN(10-10)", "family": "contacts to nitride semiconductors", "design": {"semiconductor": "AlN", "face": "(10-10)", "contact": "VNi2Ga"}, "name": "VNi₂Ga on AlN(10-10)", "semiconductor": "AlN", "semiconductor_face": "(10-10)", "contact": "VNi2Ga", "contact_structure": "relaxed from COD 1522462", "contact_space_group": "Fm-3m", "spin": "none, so any magnetic order is left out", "terminating_element": null, "segregated_element": null, "method": "Periodic cells of alternating semiconductor and contact, each with two interfaces and its own orientation of the contact, which takes the strain. The learned potential PET-MAD chose each cell's endings and arrangement. Our DFT code then relaxed all but the semiconductor's middle in r²SCAN (PAW, 480 eV). A barrier joins r²SCAN's Fermi level to the bulk's HSE06 band edges through the electrostatic potential in that middle, with spin–orbit coupling in the valence edge. It and the interface energy are means of the cell's two interfaces. The interface energy is against the bulk semiconductor and the strained contact, whose strain energy is the learned potential's, at the chemical potentials given, which are in the middle of any range that is left free, and against the pure element for any added atoms. That with no reservoir has each cell at the potentials that favour it least, of those that the two crystals allow. A relaxation has settled once its forces are under 0.12 eV/Å and the next step promises under 0.03 eV, or once they are under 0.35 eV/Å and two steps have gained under 0.03 eV.", "check_against_measurements": {"summary": "This method failed its comparison with measurements on such contacts. Against published electron barriers of 13 contacts on GaN and AlN, it was 1.16 eV off (root mean square), though studies of n-type and p-type layers differ by more than that among themselves. Within one study, the difference between two contacts was 1.00 eV off, which is worse than the 0.42 eV of predicting none. AlGaN₂, BN, most compounds and interface energies are unchecked. That comparison came before the search was made to favour stoichiometric faces, and a rerun of most of its cases was still worse than predicting none. The calculated gaps of GaN and AlN are 3.15 and 5.61 eV, against a measured 3.43 (Liu et al., MRS Proceedings) and 6.02 (Physical Review B 82, 075208, 2010). So these values are this method's, and aren't known to be a real contact's.", "properties": {}}, "notes": ["with one cell, the barrier is that of the arrangement found, and another search could give a different one", "every interface is clean and at 0 K; the search lets the outer 3 to 4 Å of each crystal mix, which for a reactive metal can take up most or all of the contact, as that may be only 11 Å thick", "the search is short and can miss the lowest arrangement, and the barriers have no image lowering or band bending", "the k-mesh is shifted to leave out the zone's centre, so states at a band's very edge aren't sampled; a negative barrier means that the Fermi level lies in the band, and its size is rough", "VASP supplied the band edges' small steps from the k-mesh to the true extrema, and the spin–orbit shift", "in choosing the cells, any more or less N than a stoichiometric face has was priced at whichever end of the semiconductor's range of chemical potentials favours it least"], "electron_barrier_eV": 3.0, "hole_barrier_eV": 2.61, "hse06_band_gap_eV": 5.61, "interface_energy_J_per_m2": 2.13, "interface_energy_with_no_reservoir_J_per_m2": 2.34, "values_are": "means over the cells", "cells_without_a_result": 0, "barrier_standard_error_eV": 0.27, "barrier_standard_error_is": "from the 0.27 eV by which such a contact's cells usually scatter", "chemical_potentials_against_the_elements_eV": {"Al": -1.63, "N": -1.63, "V": -0.41, "Ni": -0.2, "Ga": -0.41}, "cells": [{"contact_face": "(110)", "contact_strains_percent": [6.1, -6.3], "area_angstrom2": 46.3, "formula": "Al54Ga13N54Ni29V13", "electron_barrier_eV": 3.0, "hole_barrier_eV": 2.61, "interface_energy_J_per_m2": 2.13, "k_mesh": [6, 4, 1], "largest_force_eV_per_angstrom": 0.084, "relaxation_settled": true, "thickest_mixed_layer_angstrom": 0.0, "contact_atoms": 55, "contact_atoms_over_3.6_angstrom_from_the_semiconductors": 40, "structure_from_the_learned_potential": {"lattice_angstrom": [[3.106, 4.974, 0.0], [-6.212, 4.974, 0.0], [-0.722, 2.885, 38.777]], "species": ["Ni", "Ni", "Ga", "Ga", "V", "Ni", "V", "Ni", "Ni", "Ni", "Ni", "Ni", "Ga", "V", "Ni", "N", "Al", "Al", "Al", "N", "N", "Al", "N", "N", "Al", "N", "Al", "N", "Al", "Al", "N", "N", "Al", "N", "N", "N", "Al", "Al", "Al", "Al", "N", "Al", "N", "Al", "N", "Al", "N", "Al", "N", "Al", "N", "Al", "N", "Al", "N", "Al", "N", "Al", "N", "Al", "N", "Al", "N", "Al", "N", "Al", "N", "Al", "N", "Al", "N", "Al", "N", "Al", "N", "Al", "N", "Al", "N", "Al", "N", "Al", "N", "Al", "N", "Al", "N", "Al", "N", "Al", "N", "Al", "N", "Al", "N", "Al", "N", "Al", "N", "Al", "Al", "Al", "N", "N", "N", "Al", "N", "N", "Al", "N", "Al", "N", "Al", "Al", "N", "Al", "N", "N", "N", "Al", "Al", "N", "Al", "Ga", "V", "Ni", "Ni", "Ga", "Ni", "V", "Ni", "Ni", "Ni", "V", "Ni", "Ga", "Ni", "Ga", "V", "Ni", "Ni", "V", "V", "Ni", "Ni", "Ga", "Ga", "Ni", "Ni", "V", "V", "Ni", "Ni", "Ga", "Ga", "Ni", "Ni", "V", "V", "Ni", "Ni", "Ga", "Ga"], "cartesian_positions_angstrom": [[-1.151, 6.766, -15.348], [0.349, 1.749, -15.372], [-0.684, 4.098, -15.424], [-3.518, 6.603, -15.154], [-1.946, 1.7, -15.179], [1.673, 3.896, -15.11], [-2.224, 9.222, -14.927], [-3.028, 4.085, -15.078], [0.114, 5.298, -13.622], [2.478, 5.495, -13.5], [-2.139, 5.734, -13.355], [-4.525, 5.657, -13.216], [-0.337, 7.668, -13.101], [0.448, 2.865, -13.083], [-3.37, 7.967, -13.021], [0.021, 3.096, -11.25], [-0.003, 5.031, -11.252], [-3.113, 5.001, -11.21], [-3.084, 9.965, -11.199], [-3.132, 3.108, -11.203], [-3.103, 8.097, -11.119], [-1.564, 2.503, -10.358], [1.548, 5.597, -10.336], [-1.545, 5.57, -10.313], [-1.562, 7.464, -10.304], [-4.652, 5.59, -10.284], [-4.636, 7.469, -10.294], [-1.553, 3.082, -8.559], [1.552, 4.99, -8.517], [-1.551, 4.978, -8.504], [1.545, 3.094, -8.522], [-1.551, 8.055, -8.52], [-4.658, 4.975, -8.49], [0.001, 5.574, -7.628], [-0.004, 0.602, -7.627], [-3.104, 5.573, -7.621], [0.004, 7.471, -7.624], [-0.006, 2.501, -7.624], [-3.108, 7.474, -7.615], [-3.104, 4.986, -5.82], [-3.104, 3.087, -5.838], [-0.001, 0.015, -5.823], [-3.107, 8.064, -5.833], [0.001, 4.988, -5.824], [-0.003, 3.089, -5.837], [-1.553, 7.475, -4.931], [-1.553, 5.576, -4.931], [1.553, 2.501, -4.931], [-4.659, 5.576, -4.931], [-1.553, 2.501, -4.931], [1.553, 5.576, -4.931], [-1.553, 4.988, -3.138], [-1.553, 3.089, -3.138], [-4.659, 4.988, -3.138], [-1.553, 8.062, -3.138], [1.553, 4.988, -3.138], [1.553, 3.089, -3.138], [-3.106, 2.501, -2.242], [0.0, 5.576, -2.242], [-3.106, 7.475, -2.242], [-3.106, 5.576, -2.242], [0.0, 2.501, -2.242], [0.0, 0.602, -2.242], [0.0, 4.988, -0.448], [0.0, 3.089, -0.448], [-3.106, 4.988, -0.448], [-3.106, 3.089, -0.448], [0.0, 0.014, -0.448], [-3.106, 8.062, -0.448], [-1.553, 2.501, 0.448], [1.553, 5.576, 0.448], [-1.553, 7.475, 0.448], [-1.553, 5.576, 0.448], [1.553, 2.501, 0.448], [-4.659, 5.576, 0.448], [1.553, 4.988, 2.242], [1.553, 3.089, 2.242], [-1.553, 4.988, 2.242], [-1.553, 3.089, 2.242], [-4.659, 4.988, 2.242], [-1.553, 8.062, 2.242], [0.0, 2.501, 3.138], [0.0, 0.602, 3.138], [-3.106, 2.501, 3.138], [0.0, 5.576, 3.138], [-3.106, 7.475, 3.138], [-3.106, 5.576, 3.138], [0.0, 0.014, 4.931], [-3.106, 8.062, 4.931], [0.0, 4.988, 4.931], [0.0, 3.089, 4.931], [-3.106, 4.988, 4.931], [-3.106, 3.089, 4.931], [1.554, 2.504, 5.829], [-4.663, 5.579, 5.836], [-1.55, 2.497, 5.818], [1.554, 5.571, 5.84], [-1.557, 7.477, 5.82], [-1.551, 5.579, 5.826], [-1.553, 4.985, 7.602], [-4.659, 4.997, 7.623], [1.56, 4.982, 7.63], [-1.55, 3.083, 7.617], [-1.561, 8.071, 7.62], [1.555, 3.085, 7.644], [-0.007, 7.46, 8.469], [-3.095, 5.597, 8.498], [-0.002, 5.563, 8.522], [-0.001, 2.485, 8.512], [-0.001, 0.591, 8.563], [-3.101, 7.492, 8.537], [-3.122, 3.111, 10.247], [-3.086, 5.004, 10.264], [-0.05, 4.951, 10.297], [-0.026, 3.066, 10.329], [-6.174, 5.012, 10.376], [-3.086, 8.106, 10.385], [-4.594, 5.658, 11.154], [-1.56, 5.577, 11.166], [-1.628, 2.509, 11.155], [-1.508, 7.433, 11.193], [1.504, 5.564, 11.222], [1.544, 2.568, 11.292], [-4.022, 5.251, 12.998], [1.109, 5.44, 13.075], [-1.57, 5.692, 13.201], [-3.25, 2.809, 13.319], [-0.917, 3.126, 13.577], [1.409, 3.093, 13.669], [-2.545, 8.257, 13.755], [0.098, 0.844, 13.973], [-3.479, 6.509, 15.092], [-0.353, 4.646, 15.344], [-2.686, 4.257, 15.166], [-1.842, 1.794, 15.494], [-1.114, 6.937, 15.425], [-4.93, 4.585, 15.732], [1.992, 4.429, 15.6], [0.552, 2.149, 15.822], [-0.484, 0.644, 17.61], [-3.547, 3.392, 17.429], [-2.791, 8.012, 17.311], [0.28, 5.759, 17.531], [-2.059, 5.56, 17.173], [1.159, 3.471, 17.81], [-1.183, 3.252, 17.408], [-4.336, 5.884, 17.679], [-0.477, 4.392, 19.58], [-3.633, 7.271, 19.618], [0.25, 2.008, 19.586], [-2.801, 4.597, 19.401], [-5.132, 4.318, 19.383], [-2.076, 2.276, 19.455], [-1.295, 6.933, 19.38], [1.874, 4.69, 19.762], [-3.612, 3.399, 21.424], [-0.407, 0.931, 21.787], [0.349, 5.861, 21.479], [-2.806, 8.33, 21.595], [1.073, 3.187, 21.69], [-1.946, 5.632, 21.361], [-4.293, 5.813, 21.459], [-1.284, 3.234, 21.635]]}, "structure_relaxed_in_r2scan": {"lattice_angstrom": [[3.106, 4.974, 0.0], [-6.212, 4.974, 0.0], [-0.772, 2.831, 38.791]], "species": ["Ni", "Ni", "Ga", "Ga", "V", "Ni", "V", "Ni", "Ni", "Ni", "Ni", "Ni", "Ga", "V", "Ni", "N", "Al", "Al", "Al", "N", "N", "Al", "N", "N", "Al", "N", "Al", "N", "Al", "Al", "N", "N", "Al", "N", "N", "N", "Al", "Al", "Al", "Al", "N", "Al", "N", "Al", "N", "Al", "N", "Al", "N", "Al", "N", "Al", "N", "Al", "N", "Al", "N", "Al", "N", "Al", "N", "Al", "N", "Al", "N", "Al", "N", "Al", "N", "Al", "N", "Al", "N", "Al", "N", "Al", "N", "Al", "N", "Al", "N", "Al", "N", "Al", "N", "Al", "N", "Al", "N", "Al", "N", "Al", "N", "Al", "N", "Al", "N", "Al", "N", "Al", "Al", "Al", "N", "N", "N", "Al", "N", "N", "Al", "N", "Al", "N", "Al", "Al", "N", "Al", "N", "N", "N", "Al", "Al", "N", "Al", "Ga", "V", "Ni", "Ni", "Ga", "Ni", "V", "Ni", "Ni", "Ni", "V", "Ni", "Ga", "Ni", "Ga", "V", "Ni", "Ni", "V", "V", "Ni", "Ni", "Ga", "Ga", "Ni", "Ni", "V", "V", "Ni", "Ni", "Ga", "Ga", "Ni", "Ni", "V", "V", "Ni", "Ni", "Ga", "Ga"], "cartesian_positions_angstrom": [[-1.115, 6.83, -15.326], [0.388, 1.754, -15.38], [-0.627, 4.091, -15.484], [-3.468, 6.613, -15.136], [-1.916, 1.685, -15.176], [1.717, 3.927, -15.124], [-2.156, 9.226, -14.908], [-2.944, 4.042, -15.03], [0.115, 5.263, -13.634], [2.498, 5.501, -13.517], [-2.123, 5.77, -13.342], [-4.516, 5.74, -13.198], [-0.29, 7.627, -13.084], [0.436, 2.915, -13.073], [-3.371, 8.006, -12.996], [0.018, 3.099, -11.232], [-0.013, 5.035, -11.262], [-3.105, 5.02, -11.227], [-3.094, 9.985, -11.209], [-3.129, 3.124, -11.202], [-3.108, 8.12, -11.098], [-1.569, 2.509, -10.361], [1.539, 5.605, -10.324], [-1.545, 5.582, -10.297], [-1.56, 7.476, -10.314], [-4.655, 5.599, -10.282], [-4.64, 7.475, -10.302], [-1.555, 3.088, -8.545], [1.548, 4.995, -8.53], [-1.552, 4.985, -8.514], [1.543, 3.097, -8.511], [-1.552, 8.061, -8.51], [-4.66, 4.981, -8.506], [-0.0, 5.576, -7.62], [-0.006, 0.603, -7.623], [-3.106, 5.576, -7.617], [0.002, 7.473, -7.629], [-0.008, 2.502, -7.629], [-3.11, 7.476, -7.623], [-3.106, 4.987, -5.827], [-3.104, 3.088, -5.829], [-0.002, 0.015, -5.83], [-3.107, 8.063, -5.826], [0.001, 4.987, -5.83], [-0.003, 3.088, -5.83], [-1.553, 7.475, -4.931], [-1.553, 5.576, -4.931], [1.553, 2.501, -4.931], [-4.659, 5.576, -4.931], [-1.553, 2.501, -4.931], [1.553, 5.576, -4.931], [-1.553, 4.988, -3.138], [-1.553, 3.089, -3.138], [-4.659, 4.988, -3.138], [-1.553, 8.062, -3.138], [1.553, 4.988, -3.138], [1.553, 3.089, -3.138], [-3.106, 2.501, -2.242], [0.0, 5.576, -2.242], [-3.106, 7.475, -2.242], [-3.106, 5.576, -2.242], [0.0, 2.501, -2.242], [0.0, 0.602, -2.242], [0.0, 4.988, -0.448], [0.0, 3.089, -0.448], [-3.106, 4.988, -0.448], [-3.106, 3.089, -0.448], [0.0, 0.014, -0.448], [-3.106, 8.062, -0.448], [-1.553, 2.501, 0.448], [1.553, 5.576, 0.448], [-1.553, 7.475, 0.448], [-1.553, 5.576, 0.448], [1.553, 2.501, 0.448], [-4.659, 5.576, 0.448], [1.553, 4.988, 2.242], [1.553, 3.089, 2.242], [-1.553, 4.988, 2.242], [-1.553, 3.089, 2.242], [-4.659, 4.988, 2.242], [-1.553, 8.062, 2.242], [0.0, 2.501, 3.138], [0.0, 0.602, 3.138], [-3.106, 2.501, 3.138], [0.0, 5.576, 3.138], [-3.106, 7.475, 3.138], [-3.106, 5.576, 3.138], [0.0, 0.014, 4.931], [-3.106, 8.062, 4.931], [0.0, 4.988, 4.931], [0.0, 3.089, 4.931], [-3.106, 4.988, 4.931], [-3.106, 3.089, 4.931], [1.554, 2.505, 5.835], [-4.662, 5.58, 5.827], [-1.551, 2.499, 5.824], [1.556, 5.574, 5.831], [-1.556, 7.479, 5.827], [-1.551, 5.58, 5.819], [-1.551, 4.993, 7.609], [-4.66, 5.004, 7.627], [1.562, 4.992, 7.633], [-1.547, 3.092, 7.613], [-1.558, 8.077, 7.616], [1.556, 3.095, 7.634], [-0.004, 7.474, 8.484], [-3.097, 5.606, 8.487], [0.003, 5.576, 8.508], [0.003, 2.5, 8.522], [0.002, 0.606, 8.547], [-3.101, 7.502, 8.542], [-3.116, 3.131, 10.246], [-3.089, 5.021, 10.272], [-0.043, 4.972, 10.304], [-0.018, 3.088, 10.32], [-6.176, 5.031, 10.38], [-3.087, 8.126, 10.354], [-4.594, 5.68, 11.147], [-1.559, 5.61, 11.128], [-1.613, 2.522, 11.158], [-1.52, 7.462, 11.196], [1.508, 5.586, 11.203], [1.557, 2.596, 11.29], [-4.063, 5.284, 13.005], [1.16, 5.424, 13.078], [-1.536, 5.581, 13.138], [-3.332, 2.816, 13.325], [-0.962, 3.065, 13.584], [1.381, 3.134, 13.682], [-2.566, 8.312, 13.854], [0.092, 0.897, 14.029], [-3.526, 6.537, 15.101], [-0.356, 4.62, 15.261], [-2.721, 4.263, 15.137], [-1.858, 1.853, 15.569], [-1.125, 6.87, 15.386], [-4.973, 4.627, 15.776], [1.955, 4.482, 15.654], [0.556, 2.19, 15.875], [-0.498, 0.625, 17.709], [-3.564, 3.359, 17.376], [-2.804, 7.974, 17.289], [0.256, 5.697, 17.524], [-2.104, 5.54, 17.128], [1.16, 3.439, 17.864], [-1.197, 3.268, 17.449], [-4.358, 5.859, 17.745], [-0.454, 4.371, 19.64], [-3.624, 7.233, 19.638], [0.258, 1.988, 19.637], [-2.798, 4.512, 19.38], [-5.13, 4.286, 19.433], [-2.085, 2.184, 19.434], [-1.305, 6.892, 19.361], [1.884, 4.655, 19.82], [-3.61, 3.35, 21.399], [-0.411, 0.903, 21.833], [0.343, 5.815, 21.504], [-2.817, 8.324, 21.619], [1.07, 3.144, 21.756], [-1.956, 5.565, 21.332], [-4.29, 5.774, 21.468], [-1.287, 3.173, 21.627]]}}], "notes_on_the_results": {"notes": ["the search could add or remove atoms at the chemical potentials given, as if from a reservoir, and the interface energy includes what that gained; had the two crystals been their only source, with pure elements left over, the same cells would give 2.34 J/m², or less if those elements reacted in turn"]}, "run_times": ["structure search with the learned potential PET-MAD (163 atoms): 749 s on 16 vCPUs (AMD EPYC).", "r²SCAN relaxation in our DFT code (163 atoms): 166 s on 16 vCPUs (AMD EPYC).", "r²SCAN single point in our DFT code (163 atoms): 1,657 s on 16 vCPUs (AMD EPYC)."]}